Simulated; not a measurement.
{"formula": "FeRu5Al6", "space_group": "Immm", "property": "orbital make-up of the electronic states", "method": {"name": "r²SCAN, with Löwdin's projections of the states", "program": "our DFT code", "known_error": "In our tests on 61 crystals, our DFT code and VASP agreed within 0.05 eV on a centre and 1 point on a share nine times in ten, but another choice of orbitals often changes a share by 10 to 60% of itself, and typically moves a centre by 0.1 eV, or by 0.3 for an early metal's d and 0.7 for a metal's p."}, "notes": ["Our DFT code projects the states on free atoms' orbitals, made orthogonal by Löwdin's method, and our own script averages over energy, so counts and shares are approximate.", "A shell's centre is the mean energy of the middle 80% of its filled states, over all its element's atoms, and its marks are the means around their 10% and 90% points. Its count includes its share of the bonds, so a formally empty shell has one too.", "Energies are from the Fermi level, and states are counted down to −12 eV, or −17 for Al 3p. A shell may have gaps between its marks, so its centre is a mean and needn't be a level. Weight in a distant band can pull a mark far out, and the centre too.", "Densities of states are of both spins, and are converged to about 5%, except beside narrow peaks and in dips. Those at the Fermi level are averaged over about 0.1 eV, so beside a steep edge they take in its tail.", "The rest of the states lies in shells that aren't named, such as most elements' outer s, or in no orbital, as between the atoms. Most metals' empty p shells aren't projected on, so their neighbours' counts and shares take in part of that weight.", "The remaining notes are on the crystal's structure and ground state.", "r²SCAN can give a metal moments that are too large, or that the real one lacks, and can choose the wrong order."], "structure": {"cell": {"a": 4.199, "b": 6.052, "c": 12.562}, "sites": [["Fe", "2a", 0, 0, 0], ["Ru", "2d", 0.5, 0, 0.5], ["Ru", "4i", 0, 0, 0.3298], ["Ru", "4j", 0.5, 0, 0.1516], ["Al", "4h", 0, 0.2261, 0.5], ["Al", "8l", 0, 0.2619, 0.1728]], "relaxed_in": "r²SCAN", "starting_structure": "a calculated one from the Alexandria database"}, "values": {"filled_shells": {"Fe 3d": {"electrons_per_atom": 6.6, "centre_eV": -3.39, "lower_mark_eV": -5.1, "upper_mark_eV": -1.3}, "Ru 4d": {"electrons_per_atom": 7.7, "centre_eV": -2.31, "lower_mark_eV": -5.0, "upper_mark_eV": -0.7}, "Al 3p": {"electrons_per_atom": 2.0, "centre_eV": -3.91, "lower_mark_eV": -7.3, "upper_mark_eV": -1.1}}, "states_at_the_fermi_level_per_eV_per_atom": 0.29, "mean_states_per_eV_per_atom_in_ranges_from_the_fermi_level": {"−1.5 to 0 eV": 0.95, "−0.3 to 0 eV": 0.34, "0 to 0.3 eV": 0.29, "0 to 1.5 eV": 0.35}, "shares_at_the_fermi_level_percent": {"Ru 4d": 60, "Al 3p": 20, "Fe 3d": 11, "the rest": 9}, "states_at_the_fermi_level_per_eV_per_atom_of_its_element": {"Fe 3d": 0.39, "Ru 4d": 0.42, "Al 3p": 0.12}}, "ground_state": {"method": "r²SCAN", "program": "our DFT code", "energy_above_hull_meV_per_atom": 0, "magnetic_order": "antiferromagnetic"}, "notes_on_the_results": {"notes": ["Within 1.5 eV of the Fermi level the density of states, per eV and atom and averaged over about 0.1 eV, is highest (1.34) at −1.40 eV. It stays above half of that from −2.18 to −0.48 eV, which reaches beyond those 1.5 eV. Within 1.5 eV of the Fermi level it is lowest (0.16) at +1.15 eV."]}, "run_times": {"this_property": ["Our DFT code, r²SCAN single point with density of states (24 atoms, 180 k-points, 1,210-point k-mesh for the density of states, spin-polarised): 1.7 min on 16 vCPUs (AMD EPYC)."]}}